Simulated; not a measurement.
{"formula": "ScAgAu3", "space_group": "Cm", "property": "plasma frequency and Fermi velocity", "method": {"name": "r²SCAN", "program": "The DFT code and BoltzTraP2 26.3.1", "known_error": "In our tests on 28 metals, its plasma frequencies missed the measured ones by 13% in the median and were mostly too high, most of all in the magnets Fe and FeSn, at 1.7 and 2.6 times the measured."}, "notes": ["BoltzTraP2 interpolated the bands from 641 irreducible k-points. The sums over the Fermi surface are at 300 K, without spin–orbit coupling. The plasma frequency is Drude's, unscreened. All electrons are taken to have one mean free path λ, which isn't calculated. Correlations that make electrons heavier are left out."], "structure": {"cell": {"a": 9.269, "b": 4.068, "c": 6.56, "beta": 134.29}, "sites": [["Sc", "2a", 0, 0, 0], ["Ag", "2a", 0.1892, 0, 0.5937], ["Au", "2a", 0.3923, 0, 0.1875], ["Au", "2a", 0.593, 0, 0.7989], ["Au", "2a", 0.7911, 0, 0.4007]], "relaxed_in": "r²SCAN", "starting_structure": "a calculated one from the Open Quantum Materials Database"}, "values": {"plasma_frequency_eV": 4.5, "rms_fermi_velocity_1e5_m_per_s": 6.74, "resistivity_times_mean_free_path_1e-16_ohm_m2": 17.4, "lowest_plasma_frequency_eV": 4.42, "highest_plasma_frequency_eV": 4.61, "resistivity_times_mean_free_path_along_best_axis_1e-16_ohm_m2": 16.7, "resistivity_times_mean_free_path_along_worst_axis_1e-16_ohm_m2": 18.2}, "ground_state": {"method": "r²SCAN", "program": "dft", "energy_above_hull_meV_per_atom": 35, "magnetic_order": "none"}, "notes_on_the_results": {"notes": ["The plasma frequency is 4.61 eV at 14° from the normal to the ab plane, 4.47 along b and 4.42 at 14° from a, with a root mean square of 4.50. On their own k-mesh, these sums have 0.30 states per eV and atom at the Fermi level.", "The resistivity times λ is 16.7 × 10⁻¹⁶ Ω m² along b, 17.3 at 6° from the normal to the bc plane and 18.2 at 6° from c, with a harmonic mean of 17.4."]}, "run_times": {"this_property": ["r²SCAN single point with band energies, 2 runs (5 atoms, 500 k-points): 26 s (bands at 320 k-points) and 32 s (bands at 242 k-points) on 4 vCPUs (AMD EPYC).", "r²SCAN single point with band energies (5 atoms, 500 k-points, bands at 641 k-points): 17 s on 16 vCPUs (AMD EPYC).", "BoltzTraP2, band interpolation and Boltzmann transport, 2 runs (5 atoms, 3 bands): 8 s (242 irreducible k-points) and 13 s (641 irreducible k-points) on 4 vCPUs (AMD EPYC).", "Together these used 9.8 vCPU-minutes."]}}